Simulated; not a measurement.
{"material": "amorphous Hf₄₈Al₄₀La₁₂ oxide", "family": "amorphous high-κ oxides", "design": {"base": "Hf", "second": "Al", "second_percent": 40, "third": "La", "third_percent": 12, "fourth": null, "fourth_percent": 0, "nitrogen": 0}, "nominal_atomic_percent": {"Al": 14.6, "Hf": 17.52, "La": 4.38, "O": 63.5}, "method": "One cell of this glass, which learned potentials quenched from the melt and DFT then relaxed. One cell's values scatter about the glass's. Springs kept the hot anions from pairing. So fast a quench leaves more disorder than a real glass has, and the composition may really crystallise or unmix. VASP then calculated the cells in r²SCAN+rVV10 at one k-point, without spin. A cell counts as relaxed if no force is over 0.15 eV/Å. A learned potential proposes how the ions follow a strain or a field, and directions in which it slides are pinned. That can leave one cell's modulus a fifth too high. The moduli are Voigt's averages, an upper bound. Neighbours are counted within 1.32 times the cation's usual distance to its three nearest anions, and their means are over the cations. The mean bond length averages each kind of bond's median. The formation energy is from the elements' crystals and molecules, whose runs had their own cutoff and k-meshes, with no correction. The electrons' responses are plain r²SCAN's. The spectrum is of independent electrons on a finer mesh, with the empty bands raised by HSE06's shift. Tauc's line is fitted where α is 30,000 to 200,000 per cm, and no gap is given where it ends well below the cells' lowest transitions. The index is at 633 nm, from ε∞ in a finite field, with that spectrum's dispersion.", "check_against_measurements": {"summary": "Against measurements on dense films and bulk glasses of oxides and oxynitrides, this method's mean error, and its root-mean-square error in a change, were: density 1% low and 5% (45 cases); Young's modulus 18% low and 21% (29 cases); index 1% high and 3% (34 cases); dielectric constant κ 3% low and 37% (76 cases); Tauc gap 13% low and 23% (31 cases, and 1 with no value). Over amorphous materials of all sorts, they were 1% high and 2% for 50 bond lengths, and 1% high and 13% for 53 coordination numbers. No formation energy or thermal conductivity was compared.", "properties": {"density": {"bar": "met", "least_change_taken_as_resolved": "12%"}, "Young's modulus": {"bar": "missed, with an error in a change of 21% (23% among films), against a bar of 11% and 64% for predicting no change", "least_change_taken_as_resolved": "26%"}, "refractive index": {"bar": "missed, with an error in a change of 4.1% among films, against a bar of 3.5% and 19% for predicting no change", "least_change_taken_as_resolved": "7%"}, "dielectric constant κ": {"bar": "missed, with an error in a change of 37% (45% among films), against a bar of 15% and 90% for predicting no change", "least_change_taken_as_resolved": "57%"}, "Tauc gap": {"bar": "missed, with an error in a change of 23%, against a bar of 9% and 39% for predicting no change", "least_change_taken_as_resolved": "26%"}, "mean bond length": {"bar": "missed, with an error in a change of 2.7% among films, against a bar of 2% and 22% for predicting no change", "least_change_taken_as_resolved": "4%"}, "mean coordination number": {"bar": "missed, with an error in a change of 13% (15% among films), against a bar of 10% and 69% for predicting no change", "least_change_taken_as_resolved": "17%"}}}, "atoms_in_the_cell": {"Al": 14, "Hf": 17, "La": 4, "O": 61}, "density_g_per_cm3": 6.844, "youngs_modulus_gpa": 136.322, "mean_coordination": 5.571, "mean_bond_length_angstrom": 2.065, "formation_energy_ev_per_atom": -3.557, "static_dielectric_constant": 17.743, "refractive_index": 1.93, "tauc_gap_ev": 5.784, "bulk_modulus_gpa": 114.328, "shear_modulus_gpa": 52.38, "electronic_dielectric_constant": 3.636, "hse06_gap_between_levels_at_gamma_ev": 5.602, "failures": [], "structure_from_the_learned_potential": {"cubic_cell_side_angstrom": 10.632, "positions_angstrom": {"Al": [[5.622, 3.434, 4.082], [1.476, 6.641, 8.763], [5.627, 1.024, 0.734], [3.283, 1.935, 2.755], [1.627, 1.965, 10.603], [6.947, 3.192, 9.688], [0.147, 1.916, 2.196], [9.343, 6.904, 4.057], [0.304, 9.735, 7.933], [3.13, 3.747, 5.771], [4.013, 10.611, 8.889], [7.61, 1.007, 2.882], [4.083, 7.634, 7.428], [4.446, 9.998, 3.077]], "Hf": [[4.281, 4.926, 8.998], [10.07, 7.863, 10.453], [2.341, 1.998, 7.803], [1.145, 9.03, 2.837], [10.186, 4.221, 9.362], [8.608, 1.263, 7.433], [7.365, 4.214, 6.656], [8.925, 0.626, 0.103], [8.699, 9.543, 5.231], [5.578, 0.965, 5.852], [2.064, 7.325, 5.295], [1.077, 0.781, 5.002], [4.868, 4.418, 1.374], [9.39, 6.904, 7.039], [7.175, 6.582, 9.565], [0.244, 4.415, 4.937], [7.485, 8.549, 1.757]], "La": [[5.603, 6.761, 4.018], [4.125, 8.164, 0.373], [1.636, 5.604, 1.577], [8.542, 4.595, 1.859]], "O": [[10.232, 5.5, 3.22], [0.952, 7.957, 1.136], [4.088, 6.156, 1.961], [1.342, 0.334, 7.146], [3.032, 9.457, 2.189], [4.069, 3.471, 3.029], [8.905, 1.883, 2.006], [6.594, 1.926, 3.977], [1.616, 9.314, 4.91], [0.345, 6.014, 10.19], [7.301, 10.396, 6.482], [4.527, 2.732, 5.393], [6.034, 2.73, 0.505], [0.395, 0.326, 3.103], [2.903, 6.325, 9.82], [8.507, 6.793, 0.621], [8.212, 4.415, 10.056], [2.454, 6.883, 7.314], [8.793, 7.755, 8.839], [6.037, 4.769, 5.293], [5.264, 6.648, 8.3], [2.791, 1.106, 4.159], [7.124, 0.278, 1.275], [9.694, 0.067, 8.808], [6.382, 4.483, 2.775], [9.911, 8.504, 3.639], [0.82, 8.362, 8.944], [7.805, 5.827, 7.731], [0.092, 6.589, 5.416], [2.635, 0.929, 9.572], [10.552, 3.775, 0.771], [1.126, 2.91, 9.156], [9.128, 9.395, 0.776], [8.207, 7.513, 5.45], [9.226, 3.154, 7.818], [7.817, 10.018, 3.496], [6.452, 8.146, 0.019], [8.978, 4.654, 5.519], [0.166, 1.104, 0.478], [4.139, 7.58, 5.643], [7.715, 1.607, 9.409], [5.556, 8.695, 2.454], [1.973, 2.27, 1.663], [6.014, 3.872, 8.383], [0.16, 5.585, 7.87], [3.537, 3.857, 10.58], [5.775, 5.428, 10.522], [4.215, 1.006, 7.462], [1.578, 2.732, 6.006], [0.246, 2.848, 3.744], [10.034, 8.864, 6.706], [4.619, 0.927, 2.167], [3.819, 8.966, 8.494], [5.035, 10.551, 10.235], [4.998, 10.169, 4.703], [9.66, 0.729, 5.722], [3.29, 3.882, 7.549], [7.064, 2.239, 6.595], [1.964, 7.171, 3.358], [2.279, 5.069, 5.008], [7.776, 6.951, 3.013]]}}, "structure_relaxed_by_dft": {"cubic_cell_side_angstrom": 10.625, "positions_angstrom": {"Al": [[5.62, 3.422, 4.082], [1.471, 6.635, 8.756], [5.625, 1.015, 0.73], [3.284, 1.929, 2.766], [1.643, 2.011, 10.604], [6.944, 3.188, 9.685], [0.145, 1.926, 2.194], [9.335, 6.893, 4.057], [0.301, 9.727, 7.924], [3.129, 3.743, 5.761], [3.999, 10.604, 8.887], [7.607, 1.005, 2.873], [4.078, 7.628, 7.418], [4.457, 9.99, 3.076]], "Hf": [[4.272, 4.925, 8.999], [10.064, 7.851, 10.445], [2.342, 2.004, 7.8], [1.14, 9.027, 2.829], [10.174, 4.215, 9.344], [8.591, 1.255, 7.427], [7.352, 4.212, 6.656], [8.933, 0.629, 0.099], [8.696, 9.534, 5.224], [5.57, 0.958, 5.859], [2.059, 7.329, 5.293], [1.076, 0.767, 5.01], [4.869, 4.399, 1.371], [9.374, 6.886, 7.028], [7.175, 6.574, 9.566], [0.247, 4.42, 4.96], [7.505, 8.544, 1.761]], "La": [[5.576, 6.74, 3.979], [4.136, 8.157, 0.373], [1.636, 5.6, 1.576], [8.551, 4.582, 1.867]], "O": [[10.232, 5.513, 3.214], [0.966, 7.945, 1.13], [4.094, 6.146, 1.953], [1.345, 0.331, 7.15], [3.034, 9.452, 2.203], [4.069, 3.468, 3.036], [8.898, 1.88, 1.994], [6.593, 1.916, 3.978], [1.596, 9.312, 4.915], [0.334, 6.002, 10.164], [7.297, 10.389, 6.478], [4.527, 2.727, 5.395], [6.02, 2.724, 0.496], [0.394, 0.336, 3.103], [2.892, 6.315, 9.82], [8.507, 6.79, 0.63], [8.209, 4.411, 10.049], [2.455, 6.865, 7.309], [8.79, 7.74, 8.835], [6.028, 4.762, 5.282], [5.249, 6.644, 8.31], [2.789, 1.11, 4.172], [7.127, 0.276, 1.262], [9.689, 0.06, 8.801], [6.38, 4.463, 2.769], [9.9, 8.495, 3.625], [0.817, 8.352, 8.933], [7.777, 5.835, 7.727], [0.096, 6.593, 5.407], [2.646, 0.957, 9.574], [10.551, 3.775, 0.765], [1.119, 2.918, 9.14], [9.143, 9.393, 0.78], [8.2, 7.516, 5.446], [9.205, 3.158, 7.789], [7.817, 10.006, 3.48], [6.462, 8.141, 0.024], [8.966, 4.714, 5.532], [0.176, 1.13, 0.468], [4.14, 7.561, 5.634], [7.717, 1.612, 9.398], [5.566, 8.697, 2.446], [1.968, 2.276, 1.687], [6.012, 3.875, 8.382], [0.166, 5.564, 7.845], [3.514, 3.837, 10.581], [5.769, 5.415, 10.516], [4.214, 1.001, 7.463], [1.569, 2.732, 5.999], [0.21, 2.883, 3.729], [10.028, 8.846, 6.702], [4.622, 0.927, 2.167], [3.798, 8.958, 8.485], [5.022, 10.526, 10.234], [4.995, 10.155, 4.704], [9.658, 0.717, 5.722], [3.293, 3.881, 7.541], [7.05, 2.241, 6.589], [1.966, 7.171, 3.356], [2.274, 5.07, 5.008], [7.768, 6.934, 3.024]]}}, "run_times": ["melt and quench on the learned potential PET-MAD-S 1.6 (with VASP's single points, to correct its pressure), 6 runs (96 to 101 atoms): 5,399 to 7,062 s each on 4 vCPUs (AMD EPYC).", "r²SCAN+rVV10 relaxation in VASP, 6 runs (96 to 101 atoms): 299 to 5,602 s each on 16 vCPUs (AMD EPYC, Intel Xeon).", "r²SCAN response to a field in VASP, 4 runs (96 to 101 atoms): 943 to 2,367 s each on 16 vCPUs (AMD EPYC, Intel Xeon).", "r²SCAN+rVV10 force constants in VASP, 4 runs (96 to 101 atoms): 658 to 1,831 s each on 16 vCPUs (AMD EPYC).", "r²SCAN+rVV10 elastic constants in VASP, 6 runs (96 to 101 atoms): 1,105 to 2,067 s each on 16 vCPUs (AMD EPYC, Intel Xeon).", "HSE06 levels in VASP, 4 runs (96 to 101 atoms): 240 to 311 s each on 16 vCPUs (AMD EPYC).", "r²SCAN optical spectrum in VASP, 4 runs (96 to 101 atoms): 717 to 922 s each on 16 vCPUs (AMD EPYC, Intel Xeon)."]}